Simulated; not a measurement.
{"formula": "VRhAl2", "space_group": "P4/mmm", "property": "electric field gradients and quadrupole couplings", "method": {"name": "r²SCAN", "program": "dft", "known_error": "In our tests on 74 crystals, none a known magnet or with a U, 83 quadrupole couplings lay typically 10% from the measured ones, but small ones can be far off, and in four salts with nearly degenerate d orbitals Fe's Mössbauer splittings were mostly 1.6 to 3 times too large."}, "notes": ["The gradients are for atoms at rest. Vzz is the tensor's principal value of largest size. A coupling is the size of eQVzz/h, for the isotope's tabulated quadrupole moment Q (Stone, IAEA, INDC(NDS)-0833, 2021).", "The gradients are those of the magnetic state, whose order, uneven filling of the orbitals or slight distortion can give a site a gradient or an asymmetry that the structure's symmetry forbids. Where it makes a site's atoms differ, the largest is given. An NQR line leaves out the hyperfine field of that order, which would split it."], "caution": "Some of these results are doubtful; see the notes after them.", "structure": {"cell": {"a": 2.946, "c": 6.467}, "sites": [["V", "1a", 0, 0, 0], ["Rh", "1b", 0, 0, 0.5], ["Al", "2h", 0.5, 0.5, 0.2698]], "relaxed_in": "r²SCAN", "starting_structure": "a calculated one from the Alexandria database"}, "values": {"sites": {"V": {"Vzz_1e21_V_per_m2": 2.12, "asymmetry": 0.0, "isotope": "51V", "quadrupole_coupling_size_MHz": 2.67, "highest_NQR_line_MHz": 0.572}, "Rh": {"Vzz_1e21_V_per_m2": 3.39, "asymmetry": 0.0}, "Al": {"Vzz_1e21_V_per_m2": -0.44, "asymmetry": 0.0, "Vzz_axis": "along c", "isotope": "27Al", "quadrupole_coupling_size_MHz": 1.57, "highest_NQR_line_MHz": 0.471}}}, "ground_state": {"method": "r²SCAN", "program": "dft", "energy_above_hull_meV_per_atom": 70, "magnetic_order": "antiferromagnetic"}, "notes_on_the_results": {"notes": ["By Löwdin's projections, Al's p orbital along the axis of Vzz holds 0.80 electrons, and the two across it 0.76 each on average. These counts move charge from anions to cations, so they compare only between sites with like neighbours, and to about 0.03 electron. In our tests an imbalance of under 0.2 electron followed the gradient poorly.", "At V and Rh, a coarser mesh of k-points may change the gradient by up to a quarter, or by 0.04 × 10²¹ V/m² where it is small.", "The remaining notes are on the crystal's structure and ground state.", "Only some starts reach its moments, and DFT often gives such a metal moments that the real one lacks, so this one's may not be real."]}, "run_times": {"this_property": ["r²SCAN single point with electric field gradients, 2 runs (8 atoms, spin-polarised): 20 s (1,728 k-points) and 33 s (4,000 k-points) on 16 vCPUs (AMD EPYC).", "r²SCAN single point (8 atoms, 800 k-points, spin-polarised): 38 s on 4 vCPUs (AMD EPYC).", "Together these used 17 vCPU-minutes."]}}